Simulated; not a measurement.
{"formula": "CsBa2SnS4Cl", "space_group": "P2_1/c", "property": "relaxed structure and ground state", "method": {"name": "PBEsol", "program": "dft", "in_general": "The crystal is relaxed with density functional theory in a plane-wave PAW code, using PBEsol, a GGA functional, with spin. DFT starts from a learned potential's guess (PET-MAD or PET-OMat) where that lies near the starting structure, and from the starting structure too where the guess goes far. A few collinear magnetic orders are tried wherever a moment survives, and the relaxation keeps the starting symmetry unless such an order lowers it. All this is at 0 K, for perfectly ordered crystals, without zero-point energy, spin–orbit coupling, a Hubbard U or long-range dispersion forces."}, "structure": {"cell": {"a": 9.928, "b": 8.781, "c": 12.421, "beta": 90.91}, "sites": [["Cs", "4e", 0.0228, 0.0852, 0.3279], ["Ba", "4e", 0.2478, 0.6033, 0.4777], ["Ba", "4e", 0.4807, 0.0936, 0.3207], ["Sn", "4e", 0.2584, 0.1886, 0.5986], ["S", "4e", 0.0596, 0.1718, 0.0566], ["S", "4e", 0.2832, 0.1283, 0.7864], ["S", "4e", 0.285, 0.54, 0.9974], ["S", "4e", 0.447, 0.1544, 0.0602], ["Cl", "4e", 0.286, 0.6708, 0.7255]], "relaxed_in": "PBEsol", "starting_structure": "a measured one from the Crystallography Open Database", "before_relaxation": {"space_group": "P2_1/c", "cell": {"a": 9.946, "b": 8.793, "c": 12.532, "beta": 90.75}, "sites": [["Cs", "4e", 0.0214, 0.0842, 0.3283], ["Ba", "4e", 0.2477, 0.602, 0.4766], ["Ba", "4e", 0.4796, 0.0921, 0.3224], ["Sn", "4e", 0.2576, 0.1886, 0.5996], ["S", "4e", 0.0596, 0.1749, 0.0592], ["S", "4e", 0.2813, 0.1278, 0.7847], ["S", "4e", 0.2826, 0.5386, 0.9997], ["S", "4e", 0.4465, 0.1598, 0.0626], ["Cl", "4e", 0.2836, 0.6718, 0.726]]}}, "values": {"volume_Å3_per_atom": 30.07, "density_g_per_cm3": 4.23, "formation_energy_eV_per_atom": -1.609, "band_gap_eV": 2.56, "least_direct_gap_eV": 2.56, "magnetic_order": "none"}, "measured": ["Measured at 153 K: a = 9.946 Å, b = 8.793 Å, c = 12.532 Å and β = 90.75° (Li et al., Journal of Solid State Chemistry, 2015; COD 1561913). The relaxed volume is 1.2% smaller. In the measured cell, the relaxed fractional coordinates put every atom within 0.06 Å of its measured place."], "notes_on_the_results": {"notes": ["Relaxed CsBa₂SnS₄Cl: space group P2_1/c, 36 atoms in the primitive cell, 30.07 Å³ per atom, 4.23 g/cm³", "Neighbours: Cs has 7 S at 3.48 to 3.99 Å, 2 Cl at 3.69 and 3.79 Å and 1 Sn at 3.81 Å. Ba1 has 6 S at 3.11 to 3.22 Å and 2 Cl at 3.15 and 3.73 Å. Ba2 has 6 S at 3.16 to 3.73 Å, 2 Cl at 3.16 and 3.23 Å and 1 Sn at 3.71 Å [1 more S at 4.19 Å]. Sn has 4 S at 2.37 to 2.40 Å [SnS₄ tetrahedron, angles 105 to 115°]. S1 has 1 Sn at 2.37 Å, 2 Ba at 3.13 and 3.22 Å and 3 Cs (1 at 3.48, 1 at 3.57 and 1 at 3.99 Å). S2 and S3 have 1 Sn at 2.39 to 2.40 Å, 3 Ba at 3.15 to 3.34 Å and 2 Cs at 3.50 to 3.82 Å. S4 has 1 Sn at 2.38 Å and 4 Ba (3 at 3.11 to 3.29 and 1 at 3.73 Å). Cl has 4 Ba (3 at 3.15 to 3.23 and 1 at 3.73 Å) and 2 Cs at 3.69 and 3.79 Å.", "Formation energy: −1.609 eV per atom, from bcc Cs (space group Im-3m), bcc Ba (space group Im-3m), white Sn (space group I4_1/amd; PBEsol puts this form 26 meV per atom lower than grey Sn), orthorhombic S₈ (space group Fddd) and Cl₂ molecules.", "Magnetism: no moments survive from a start with parallel spins.", "Band gap (PBEsol): 2.56 eV, direct, at Γ."]}, "run_times": {"this_calculation": ["The learned potential PET-MAD, first guess at the structure, which DFT may not use (36 atoms): 11 s on 4 vCPUs (Intel Xeon).", "PBEsol single point, 2 runs (36 atoms): 16 s (12 k-points, spin-polarised) and 25 s (36 k-points) on 16 vCPUs (Intel Xeon).", "PBEsol relaxation (36 atoms, 12 k-points, 6 steps): 33 s on 16 vCPUs (Intel Xeon).", "PBEsol single point with band energies, 2 runs (36 atoms, 12 k-points): 53 s (bands at 23 k-points) and 58 s (bands at 49 k-points) on 16 vCPUs (Intel Xeon).", "Together these used 50 vCPU-minutes."]}}